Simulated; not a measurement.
{"material": "amorphous Si₆₇Ba₃₃ oxide", "family": "optical oxide films and glasses", "design": {"base": "Si", "second": "Ba", "second_percent": 33, "third": null, "third_percent": 0, "fourth": null, "fourth_percent": 0}, "nominal_atomic_percent": {"Ba": 12.36, "O": 62.55, "Si": 25.09}, "method": "One cell of this glass, which learned potentials quenched from the melt and DFT then relaxed. One cell's values scatter about the glass's. Springs kept the hot anions from pairing. So fast a quench leaves more disorder than a real glass has, and the composition may really crystallise or unmix. VASP then calculated the cells in r²SCAN+rVV10 at one k-point, without spin. A cell counts as relaxed if no force is over 0.15 eV/Å. A learned potential proposes how the ions follow a strain or a field, and directions in which it slides are pinned. That can leave one cell's modulus a fifth too high. The moduli are Voigt's averages, an upper bound. Neighbours are counted within 1.32 times the cation's usual distance to its three nearest anions, and their means are over the cations. The mean bond length averages each kind of bond's median. The formation energy is from the elements' crystals and molecules, whose runs had their own cutoff and k-meshes, with no correction. The electrons' responses are plain r²SCAN's. The spectrum is of independent electrons on a finer mesh, with the empty bands raised by HSE06's shift. Tauc's line is fitted where α is 30,000 to 200,000 per cm, and no gap is given where it ends well below the cells' lowest transitions. The index is at 633 nm, from ε∞ in a finite field, with that spectrum's dispersion.", "check_against_measurements": {"summary": "Against measurements on dense films and bulk glasses of oxides and oxynitrides, this method's mean error, and its root-mean-square error in a change, were: density 1% low and 5% (45 cases); Young's modulus 18% low and 21% (29 cases); index 1% high and 3% (34 cases); dielectric constant κ 3% low and 37% (76 cases); Tauc gap 13% low and 23% (31 cases, and 1 with no value). Over amorphous materials of all sorts, they were 1% high and 2% for 50 bond lengths, and 1% high and 13% for 53 coordination numbers. No formation energy or thermal conductivity was compared.", "properties": {"density": {"bar": "met", "least_change_taken_as_resolved": "12%"}, "Young's modulus": {"bar": "missed, with an error in a change of 21% (23% among films), against a bar of 11% and 64% for predicting no change", "least_change_taken_as_resolved": "26%"}, "refractive index": {"bar": "missed, with an error in a change of 4.1% among films, against a bar of 3.5% and 19% for predicting no change", "least_change_taken_as_resolved": "7%"}, "dielectric constant κ": {"bar": "missed, with an error in a change of 37% (45% among films), against a bar of 15% and 90% for predicting no change", "least_change_taken_as_resolved": "57%"}, "Tauc gap": {"bar": "missed, with an error in a change of 23%, against a bar of 9% and 39% for predicting no change", "least_change_taken_as_resolved": "26%"}, "mean bond length": {"bar": "missed, with an error in a change of 2.7% among films, against a bar of 2% and 22% for predicting no change", "least_change_taken_as_resolved": "4%"}, "mean coordination number": {"bar": "missed, with an error in a change of 13% (15% among films), against a bar of 10% and 69% for predicting no change", "least_change_taken_as_resolved": "17%"}}}, "atoms_in_the_cell": {"Ba": 12, "O": 62, "Si": 25}, "density_g_per_cm3": 3.727, "youngs_modulus_gpa": 66.516, "mean_coordination": 5.216, "mean_bond_length_angstrom": 2.215, "formation_energy_ev_per_atom": -3.145, "static_dielectric_constant": 8.349, "refractive_index": 1.634, "tauc_gap_ev": 6.229, "bulk_modulus_gpa": 45.811, "shear_modulus_gpa": 26.437, "electronic_dielectric_constant": 2.63, "hse06_gap_between_levels_at_gamma_ev": 5.564, "failures": [], "structure_from_the_learned_potential": {"cubic_cell_side_angstrom": 11.472, "positions_angstrom": {"Ba": [[7.193, 2.271, 8.237], [2.255, 3.246, 0.67], [5.987, 0.933, 3.939], [11.466, 7.682, 1.909], [5.83, 10.497, 0.307], [7.072, 5.771, 11.404], [2.595, 5.392, 4.954], [6.678, 9.573, 7.616], [5.109, 8.314, 3.536], [9.27, 2.075, 0.907], [9.544, 4.768, 6.562], [11.347, 5.343, 10.394]], "O": [[3.261, 4.894, 2.476], [1.883, 0.131, 0.838], [2.191, 10.237, 5.539], [2.481, 9.398, 11.036], [4.645, 1.586, 11.229], [2.44, 7.089, 7.262], [4.847, 10.717, 5.813], [8.11, 4.133, 1.764], [7.23, 8.533, 10.432], [5.103, 7.274, 7.464], [0.444, 5.976, 3.721], [4.084, 10.842, 2.276], [3.598, 9.448, 7.696], [11.407, 4.578, 1.468], [7.156, 7.778, 4.858], [4.307, 2.393, 8.815], [0.17, 5.746, 7.779], [0.598, 1.761, 8.186], [9.141, 8.706, 3.235], [10.2, 0.301, 5.361], [6.946, 10.114, 2.669], [2.635, 7.953, 4.26], [0.045, 8.22, 6.985], [1.767, 6.905, 0.151], [2.462, 4.157, 9.749], [9.726, 7.15, 5.246], [1.118, 3.481, 3.627], [1.164, 1.742, 5.555], [6.66, 1.39, 1.323], [9.841, 3.24, 8.551], [2.882, 0.321, 9.914], [5.392, 5.38, 5.707], [11.428, 2.743, 10.656], [5.516, 0.07, 9.243], [7.652, 4.587, 4.536], [8.763, 9.7, 0.785], [9.536, 7.346, 11.227], [10.763, 10.848, 7.773], [9.519, 9.678, 9.78], [10.014, 4.162, 3.716], [9.948, 0.874, 9.692], [2.532, 3.226, 7.178], [2.838, 0.551, 7.193], [1.634, 10.038, 2.933], [0.449, 10.745, 10.198], [4.414, 4.871, 8.071], [6.957, 3.045, 10.73], [6.211, 2.825, 5.909], [3.607, 7.595, 9.609], [11.134, 1.43, 3.305], [5.322, 3.816, 3.617], [8.469, 1.774, 3.89], [9.385, 9.47, 6.12], [1.034, 7.81, 9.323], [2.289, 1.163, 3.177], [8.677, 6.325, 2.996], [5.645, 6.11, 2.103], [7.074, 5.355, 7.838], [0.106, 8.93, 4.541], [9.479, 11.17, 2.741], [5.126, 3.734, 1.02], [8.21, 0.085, 7.181]], "Si": [[4.337, 1.039, 9.702], [2.554, 11.239, 2.313], [10.535, 10.857, 9.373], [8.758, 8.715, 10.902], [3.425, 10.64, 6.52], [1.057, 1.896, 3.961], [1.714, 9.231, 4.376], [1.765, 1.775, 7.063], [4.829, 4.747, 2.307], [3.364, 3.723, 8.538], [10.873, 2.226, 9.247], [8.512, 7.481, 4.137], [5.952, 2.46, 0.364], [11.472, 4.601, 3.062], [0.884, 7.149, 7.832], [9.718, 0.837, 3.912], [9.596, 11.016, 6.643], [2.227, 7.869, 10.475], [1.91, 10.901, 10.837], [8.552, 4.698, 3.167], [3.677, 7.855, 8.004], [6.158, 4.1, 4.985], [8.497, 9.931, 2.388], [5.617, 5.673, 7.321], [10.581, 8.451, 5.718]]}}, "structure_relaxed_by_dft": {"cubic_cell_side_angstrom": 11.419, "positions_angstrom": {"Ba": [[7.141, 2.306, 8.19], [2.258, 3.283, 0.693], [5.918, 0.902, 3.874], [0.019, 7.57, 1.941], [5.749, 10.391, 0.282], [7.111, 5.691, 11.32], [2.618, 5.352, 4.978], [6.651, 9.559, 7.625], [5.039, 8.27, 3.474], [9.18, 1.934, 0.884], [9.601, 4.721, 6.508], [11.279, 5.32, 10.341]], "O": [[3.276, 4.984, 2.473], [1.88, 0.151, 0.843], [2.154, 10.187, 5.538], [2.511, 9.372, 10.989], [4.564, 1.601, 11.185], [2.43, 7.124, 7.197], [4.823, 10.66, 5.762], [8.073, 4.014, 1.747], [7.178, 8.479, 10.37], [5.098, 7.275, 7.4], [0.406, 5.905, 3.88], [4.064, 10.742, 2.271], [3.593, 9.452, 7.691], [11.387, 4.715, 1.502], [7.07, 7.682, 4.774], [4.281, 2.421, 8.772], [0.233, 5.699, 7.743], [0.59, 1.773, 8.174], [9.069, 8.572, 3.141], [10.119, 0.408, 5.368], [6.905, 10.053, 2.643], [2.586, 7.899, 4.237], [11.379, 8.173, 6.992], [1.8, 6.869, 0.172], [2.45, 4.194, 9.722], [9.617, 7.115, 5.242], [1.168, 3.448, 3.537], [1.122, 1.784, 5.536], [6.588, 1.34, 1.294], [9.803, 3.281, 8.589], [2.836, 0.343, 9.834], [5.394, 5.364, 5.658], [11.393, 2.707, 10.673], [5.487, 0.097, 9.203], [7.649, 4.474, 4.544], [8.717, 9.704, 0.741], [9.492, 7.312, 11.18], [10.741, 10.809, 7.721], [9.459, 9.618, 9.687], [10.001, 4.03, 3.696], [9.896, 0.871, 9.65], [2.499, 3.256, 7.152], [2.832, 0.587, 7.142], [1.592, 9.997, 2.928], [0.43, 10.675, 10.183], [4.387, 4.896, 8.01], [6.912, 3.011, 10.67], [6.091, 2.768, 5.866], [3.619, 7.56, 9.56], [11.114, 1.389, 3.262], [5.321, 3.816, 3.563], [8.426, 1.758, 3.744], [9.302, 9.478, 6.06], [1.047, 7.791, 9.29], [2.333, 1.135, 3.206], [8.675, 6.184, 2.988], [5.696, 6.113, 2.043], [7.063, 5.327, 7.794], [0.069, 8.885, 4.534], [9.471, 11.037, 2.782], [5.091, 3.736, 1.002], [8.177, 0.125, 7.206]], "Si": [[4.295, 1.061, 9.651], [2.54, 11.171, 2.308], [10.487, 10.801, 9.319], [8.712, 8.676, 10.834], [3.408, 10.609, 6.49], [1.075, 1.88, 3.933], [1.675, 9.184, 4.37], [1.744, 1.798, 7.038], [4.837, 4.776, 2.277], [3.343, 3.753, 8.503], [10.827, 2.231, 9.251], [8.439, 7.374, 4.078], [5.895, 2.443, 0.357], [0.017, 4.581, 3.09], [0.885, 7.136, 7.796], [9.682, 0.829, 3.87], [9.546, 11.006, 6.625], [2.245, 7.836, 10.438], [1.902, 10.863, 10.788], [8.53, 4.558, 3.156], [3.675, 7.852, 7.96], [6.125, 4.054, 4.957], [8.455, 9.85, 2.357], [5.611, 5.677, 7.269], [10.475, 8.415, 5.701]]}}, "run_times": ["melt and quench on the learned potential PET-MAD-S 1.6 (with VASP's single points, to correct its pressure), 5 runs (99 to 101 atoms): 7,138 to 9,799 s each on 4 vCPUs (AMD EPYC).", "r²SCAN+rVV10 relaxation in VASP, 6 runs (99 to 101 atoms): 345 to 860 s each on 16 vCPUs (AMD EPYC, Intel Xeon).", "r²SCAN response to a field in VASP, 4 runs (99 to 101 atoms): 882 to 2,048 s each on 16 vCPUs (AMD EPYC, Intel Xeon).", "r²SCAN+rVV10 force constants in VASP, 4 runs (99 to 101 atoms): 624 to 961 s each on 16 vCPUs (AMD EPYC, Intel Xeon).", "r²SCAN+rVV10 elastic constants in VASP, 6 runs (99 to 101 atoms): 666 to 1,556 s each on 16 vCPUs (AMD EPYC, Intel Xeon).", "HSE06 levels in VASP, 4 runs (99 to 101 atoms): 174 to 267 s each on 16 vCPUs (AMD EPYC, Intel Xeon).", "r²SCAN optical spectrum in VASP, 4 runs (99 to 101 atoms): 443 to 633 s each on 16 vCPUs (AMD EPYC, Intel Xeon).", "melt and quench on the learned potential PET-MAD-S 1.6 (101 atoms): 3,402 s on 4 vCPUs (Intel Xeon)."]}